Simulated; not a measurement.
{"formula": "Y6Au5Zn", "space_group": "Cmmm", "property": "plasma frequency and Fermi velocity", "method": {"name": "r²SCAN", "program": "The DFT code and BoltzTraP2 26.3.1", "known_error": "In our tests on 28 metals, its plasma frequencies missed the measured ones by 13% in the median and were mostly too high, most of all in the magnets Fe and FeSn, at 1.7 and 2.6 times the measured."}, "notes": ["BoltzTraP2 interpolated the bands from 2290 irreducible k-points. The sums over the Fermi surface are at 300 K, without spin–orbit coupling. The plasma frequency is Drude's, unscreened. All electrons are taken to have one mean free path λ, which isn't calculated. Correlations that make electrons heavier are left out."], "structure": {"cell": {"a": 5.053, "b": 15.28, "c": 7.149}, "sites": [["Y", "4k", 0, 0, 0.2457], ["Y", "8n", 0, 0.3324, 0.2512], ["Au", "2b", 0.5, 0, 0], ["Au", "4i", 0, 0.1703, 0], ["Au", "4j", 0, 0.1541, 0.5], ["Zn", "2c", 0.5, 0, 0.5]], "relaxed_in": "r²SCAN", "starting_structure": "a calculated one from the Alexandria database"}, "values": {"plasma_frequency_eV": 3.88, "rms_fermi_velocity_1e5_m_per_s": 5.01, "resistivity_times_mean_free_path_1e-16_ohm_m2": 17.6, "lowest_plasma_frequency_eV": 3.79, "highest_plasma_frequency_eV": 4.0, "resistivity_times_mean_free_path_along_best_axis_1e-16_ohm_m2": 17.2, "resistivity_times_mean_free_path_along_worst_axis_1e-16_ohm_m2": 18.2}, "ground_state": {"method": "r²SCAN", "program": "dft", "energy_above_hull_meV_per_atom": 30, "magnetic_order": "none"}, "notes_on_the_results": {"notes": ["The plasma frequency is 4.00 eV along c, 3.84 along b and 3.79 along a, with a root mean square of 3.88. On their own k-mesh, these sums have 0.53 states per eV and atom at the Fermi level.", "The resistivity times λ is 17.2 × 10⁻¹⁶ Ω m² along c, 17.4 along b and 18.2 along a, with a harmonic mean of 17.6."]}, "run_times": {"this_property": ["r²SCAN single point with band energies, 11 runs (12 atoms, 160 k-points): from 8 s (bands at 60 k-points) to 39 s (bands at 847 k-points) on 16 vCPUs (AMD EPYC), summing to 4.5 min.", "BoltzTraP2, band interpolation and Boltzmann transport, 5 runs (12 atoms): from 4 s (7 bands, 60 irreducible k-points) to 36 s (10 bands, 2,290 irreducible k-points) on 4 vCPUs (AMD EPYC), summing to 57 s.", "Together these used 77 vCPU-minutes."]}}